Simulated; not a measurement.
{"film": "amorphous ZrO₂", "guest": "Tl", "method": "Plane-wave PAW DFT in our DFT code, at Γ, in fixed periodic cells with one added atom of the guest. Many starts were proposed by a learned potential, and r²SCAN found every structure here, with a cutoff of 330 eV, coarse grids and a held total spin. Energies are single points at those structures, with a free spin and the program's search for lower electronic states, in r²SCAN, r²SCAN+rVV10 and PBEsol at 570 eV, and in HSE06 and DD-PBE0 at 510 eV. (The cutoffs are smooth, and the program's warnings quote their upper ends, 10% higher.) Another method may prefer another site, spin or path than r²SCAN's. DD-PBE0 is PBE0 with 1/ε∞ of exact exchange, here 0.22. A full shell with a wide gap was tested for a magnetic state only in r²SCAN. There is no spin–orbit coupling, and no thermal or zero-point term. A cell's highest filled and lowest empty Kohn–Sham levels are given where they lie at the guest, shifted for its images, which can put them outside the gap.", "cells": "The film is modelled by 6 periodic cells, with no surface, which were chosen from 12 for a low energy and a wide gap. First the learned potential PET-MAD-S 1.6 quenched them from the melt at a median rate of about 70 K/ps, with springs to keep hot anions from pairing. r²SCAN, in an earlier build of our DFT code, then aged each by keeping whichever of over 100 local disturbances lowered it, and r²SCAN+rVV10 relaxed it to zero stress. This record uses 3 of them.", "check_against_measurements": "We found no measured energy of solution or charge level to check these against. Ten ions' bonds in silica, two silicate glasses and As₂Se₃ were a mean of 3.7% from those in X-ray absorption, and mostly too long, which missed our mark of 3%. The measured ions have compensating charges nearby, which these lack, and six are in a glass of another composition.", "known_errors": "Cells scatter by a median 0.14 eV, and in 10 trials another seed's first search moved the stablest energy by a mean of 0.15 eV (each about 6% of a typical one), and at worst by 0.65 eV. In cells four times as large, 9 energies at charge +1 moved by a mean of 0.02 eV (about 1%), 16 at +2 by 0.10 eV (2%), and 10 at higher charges by 0.25 eV (5%), and at worst by 0.53 eV. About a tenth of charged sites have a potential that is centred away from the guest, and can be further off. VASP's r²SCAN, at the same structures, differed from 21 energies of solution by a mean of 0.04 eV (1.5%). A search twice as hard found a site over 0.1 eV lower for 16 of 81 charges, and ended that much higher for 3. Real films have rarer and deeper sites, and other defects, than a few small cells do, and their density may differ.", "film_alone": {"atoms_in_a_cell": {"O": 72, "Zr": 36}, "density_g_per_cm3": 5.51, "r²SCAN_permittivity_at_Γ_as_a_median_of_three_cells": {"static": 21.48, "optical": 4.61}, "gap_at_Γ_eV": {"r²SCAN": 4.1, "r²SCAN+rVV10": 4.09, "PBEsol": 3.59, "HSE06": 5.17, "DD-PBE0": 5.66}}, "definitions": "An energy of solution is that of moving one atom from its own crystal (hcp Tl, relaxed in each semilocal method on a dense mesh), or from the vacuum, to the lowest site found in a cell. Any electrons go to or from the middle of that method's gap. A real contact sets another Fermi level, and each eV higher adds the charge × 1 eV, so a negative energy needn't mean that the metal dissolves. A charge is the whole cell's, and needn't be the guest's oxidation state. Its images are corrected by Kumagai and Oba's scheme. Charges from 0 to +3 were tried. A learned potential relaxed over 100 starts in a cell, in its voids and its bonds, and at each charge r²SCAN relaxed the lowest few and some others. In cell 1 r²SCAN also started from low sites found there for Au, Ru and Na. In cell 2 r²SCAN also started from low sites found there for Y, Sn and Na. In cell 3 r²SCAN also started from low sites found there for Cr, Ba and Cs. The guest replaces no atom, so a slow reaction with the film could end lower. A charge has values only if r²SCAN leaves no loose electron, hole or spin in the film in at least half of the cells, though the film's own bonds may take up or give a pair of electrons. A level under 0 or over the gap lies in a band. Two of the film's atoms count as bonded up to 0.33 Å over their covalent radii's sum, unless both are Si, Ge, B or P and they share two or more N, O or C neighbours. A bond is listed as broken or made only if their distance also changes by over 0.5 Å, and a metal's contacts with metals, Si or Ge aren't listed.", "stablest_charge_at_mid-gap": {"r²SCAN": "+1", "r²SCAN+rVV10": "+1", "PBEsol": "+1", "HSE06": "+1", "DD-PBE0": "+1"}, "its_mean_energy_of_solution_eV": {"from_its_crystal": {"r²SCAN": 0.83, "r²SCAN+rVV10": 0.53, "PBEsol": 0.62}, "from_the_free_atom": {"r²SCAN": -1.25, "r²SCAN+rVV10": -1.82, "PBEsol": -1.76, "HSE06": -1.02, "DD-PBE0": -1.01}}, "references'_moments_μB": {"the_free_atom": 1.0}, "mean_charge_levels_over_the_valence_edge_eV": {"r²SCAN": {"+3/+1": 1.7, "+1/0": 3.57}, "r²SCAN+rVV10": {"+3/+1": 1.7, "+1/0": 3.56}, "PBEsol": {"+3/+1": 1.39, "+1/0": 3.21}, "HSE06": {"+3/+1": 2.42, "+1/0": 4.35}, "DD-PBE0": {"+3/+1": 2.64, "+1/0": 4.57}}, "methods_agree_on": {"the_stablest_charge": true, "the_sign_from_its_crystal": true, "the_sign_from_the_free_atom": true}, "by_charge": {"0": {"mean_from_its_crystal_eV": {"r²SCAN": 2.35, "r²SCAN+rVV10": 2.05, "PBEsol": 2.03}, "mean_from_the_free_atom_eV": {"r²SCAN": 0.27, "r²SCAN+rVV10": -0.3, "PBEsol": -0.35, "HSE06": 0.74, "DD-PBE0": 0.74}, "r²SCAN_lowest_sites": {"cell 1": {"from_its_crystal_eV": 2.9, "film's_bonds_changed": {"broken": {"Zr–O": 1}, "made": {"Zr–O": 3}}, "neighbours_Å": "O 2.48, O 2.51, O 2.56, O 2.69, Zr 3.02, Zr 3.04, Zr 3.16", "guest's_Bader_charge_e": 0.39, "cell's_moment_μB": 1.0, "guest's_Hirshfeld_moment_μB": 0.22, "highest_filled_level": {"over_the_film's_valence_edge_eV": 3.08, "share_on_the_guest": 0.22}, "atoms_within_3.6_Å_of_the_guest_xyz": "O -0.43 -0.67 -2.35; O -1.72 0.22 1.81; O -1.50 -2.07 0.14; O 2.13 0.67 1.49; O 1.49 -1.91 1.24; O 2.38 1.04 -1.15; Zr -1.93 2.21 0.72; Zr 2.93 -0.78 0.19; Zr 0.96 2.80 -1.09; O -3.09 0.81 -0.55; O 0.51 1.72 -2.82; Zr 1.66 0.01 -2.90; Zr -2.46 -0.12 -2.39; O -1.26 2.86 -1.42; O 2.71 -1.46 -1.73"}, "cell 2": {"from_its_crystal_eV": 1.86, "film's_bonds_changed": {"made": {"Zr–O": 1}}, "neighbours_Å": "O 2.58, O 2.58, O 2.63, O 2.63", "guest's_Bader_charge_e": 0.69, "cell's_moment_μB": 1.0, "atoms_within_3.6_Å_of_the_guest_xyz": "O -1.65 -1.49 -1.30; O 0.83 -0.69 2.35; O 2.59 -0.45 -0.11; O -0.68 2.31 1.05; O 1.33 2.00 -1.28; O 0.82 -0.57 -2.57; O -3.06 -0.16 1.03; Zr 2.73 -0.32 1.98; Zr -1.35 -0.72 -3.05; Zr -2.29 1.59 2.00; Zr 0.04 3.42 -0.52; O -0.76 -3.32 0.75; Zr -2.61 -2.31 0.31; O 1.13 -2.98 -1.54; O 2.71 1.85 1.37; Zr 2.60 -1.59 -1.88; Zr 0.08 -2.56 2.50"}, "cell 3": {"from_its_crystal_eV": 2.3, "film's_bonds_changed": "none", "neighbours_Å": "O 2.52, O 2.53, O 2.56, Zr 3.13", "guest's_Bader_charge_e": 0.4, "cell's_moment_μB": 1.0, "guest's_Hirshfeld_moment_μB": 0.23, "highest_filled_level": {"over_the_film's_valence_edge_eV": 3.17, "share_on_the_guest": 0.23}, "atoms_within_3.6_Å_of_the_guest_xyz": "O -0.65 0.92 2.26; O -0.71 -0.94 -2.24; O -0.39 -2.50 0.40; O -1.78 2.14 0.08; O 2.59 0.70 1.27; O 2.47 -1.64 -0.42; O 0.97 2.83 -0.01; Zr -2.00 -2.01 -1.07; Zr 2.59 1.59 -0.78; Zr 1.06 2.10 2.29; Zr -0.65 2.94 -1.43; O 0.91 1.93 -2.61; O -3.32 -0.30 -0.80"}}}, "+1": {"mean_from_its_crystal_eV": {"r²SCAN": 0.83, "r²SCAN+rVV10": 0.53, "PBEsol": 0.62}, "mean_from_the_free_atom_eV": {"r²SCAN": -1.25, "r²SCAN+rVV10": -1.82, "PBEsol": -1.76, "HSE06": -1.02, "DD-PBE0": -1.01}, "r²SCAN_lowest_sites": {"cell 1": {"from_its_crystal_eV": 1.46, "charge_correction_in_that_eV": 0.1, "film's_bonds_changed": {"broken": {"Zr–O": 2}, "made": {"Zr–O": 3}}, "neighbours_Å": "O 2.41, O 2.45, O 2.47, O 2.50, Zr 2.98, Zr 3.22", "guest's_Bader_charge_e": 0.67, "cell's_moment_μB": 0, "highest_filled_level": {"over_the_film's_valence_edge_eV": 0.36, "share_on_the_guest": 0.27}, "atoms_within_3.6_Å_of_the_guest_xyz": "O 1.41 -1.73 0.92; O -1.72 0.25 1.73; O -1.41 -2.03 0.04; O -0.29 -0.68 -2.39; O 2.26 0.68 1.35; O 2.46 1.00 -1.25; Zr -1.81 2.29 0.62; O -2.90 0.87 -0.68; Zr 3.10 -0.79 0.08; Zr 1.08 2.78 -1.21; O -1.12 2.85 -1.49; Zr -2.34 -0.10 -2.52; O 0.61 1.73 -2.94; Zr 1.77 0.02 -3.03; Zr -2.37 -1.74 1.93; O -0.05 3.53 0.51"}, "cell 2": {"from_its_crystal_eV": 0.24, "charge_correction_in_that_eV": 0.08, "film's_bonds_changed": {"made": {"Zr–O": 1}}, "neighbours_Å": "O 2.57, O 2.60, O 2.62, O 2.69", "guest's_Bader_charge_e": 0.7, "cell's_moment_μB": 0, "highest_filled_level": {"over_the_film's_valence_edge_eV": 0.82, "share_on_the_guest": 0.32}, "atoms_within_3.6_Å_of_the_guest_xyz": "O -1.60 -1.56 -1.27; O 0.79 -0.74 2.36; O 2.57 -0.50 -0.11; O -0.66 2.38 1.07; O 1.34 1.99 -1.30; O 0.86 -0.61 -2.56; O -3.04 -0.23 1.02; Zr -2.28 1.54 1.95; Zr 2.71 -0.39 1.98; Zr -1.28 -0.83 -3.04; Zr 0.05 3.40 -0.56; O 2.69 1.78 1.36; O -0.73 -3.38 0.76; Zr -2.61 -2.39 0.30; O 1.14 -3.02 -1.49"}, "cell 3": {"from_its_crystal_eV": 0.79, "charge_correction_in_that_eV": 0.08, "film's_bonds_changed": "none", "neighbours_Å": "O 2.38, O 2.49, O 2.51, Zr 3.09", "guest's_Bader_charge_e": 0.69, "cell's_moment_μB": 0, "highest_filled_level": {"over_the_film's_valence_edge_eV": 0.4, "share_on_the_guest": 0.29}, "atoms_within_3.6_Å_of_the_guest_xyz": "O -0.61 -2.28 0.36; O -0.91 -0.82 -2.18; O -0.86 0.94 2.16; O 2.24 -1.59 -0.50; O 2.44 0.77 1.17; O -1.97 2.16 0.02; O 0.79 2.84 -0.06; Zr 2.45 1.69 -0.83; Zr -2.22 -2.00 -1.17; Zr 0.84 2.17 2.24; O 0.71 1.95 -2.63; Zr -0.85 2.96 -1.48; Zr 1.12 -3.30 -0.17; O -3.43 -0.27 -0.81"}}}, "+2": {"mean_from_its_crystal_eV": {"r²SCAN": 1.47, "r²SCAN+rVV10": 1.16, "PBEsol": 1.35}, "mean_from_the_free_atom_eV": {"r²SCAN": -0.61, "r²SCAN+rVV10": -1.19, "PBEsol": -1.03, "HSE06": -0.46, "DD-PBE0": -0.44}, "r²SCAN_lowest_sites": {"cell 1": {"from_its_crystal_eV": 2.29, "charge_correction_in_that_eV": 0.28, "film's_bonds_changed": "none", "neighbours_Å": "O 2.27, O 2.30, O 2.39, O 2.40, O 2.41, O 2.70", "guest's_Bader_charge_e": 1.09, "cell's_moment_μB": 1.0, "guest's_Hirshfeld_moment_μB": 0.33, "highest_filled_level": {"over_the_film's_valence_edge_eV": 1.37, "share_on_the_guest": 0.33}, "lowest_empty_level": {"over_the_film's_valence_edge_eV": 2.04, "share_on_the_guest": 0.33}, "atoms_within_3.6_Å_of_the_guest_xyz": "O -0.95 1.84 -0.93; O -1.55 -1.70 0.01; O -0.34 -0.30 -2.35; O -1.62 0.59 1.67; O 1.51 -1.53 1.08; O 2.10 1.04 1.35; O 2.26 1.42 -1.27; Zr 2.98 -0.40 0.05; Zr -0.01 -3.28 0.34; O 0.65 -2.82 -1.60; Zr -2.08 2.53 0.70; Zr -2.37 0.45 -2.33; O 2.64 -1.05 -1.84; Zr 0.80 3.07 -1.20; Zr -2.46 -1.35 1.93; Zr 1.64 0.42 -3.06; Zr 1.93 -0.41 2.92; O -3.32 1.14 -0.54"}, "cell 2": {"from_its_crystal_eV": 0.98, "charge_correction_in_that_eV": 0.28, "film's_bonds_changed": {"made": {"Zr–O": 1}}, "neighbours_Å": "O 2.36, O 2.36, O 2.40, O 2.47, O 2.63, O 2.66", "guest's_Bader_charge_e": 1.12, "cell's_moment_μB": 1.0, "guest's_Hirshfeld_moment_μB": 0.36, "highest_filled_level": {"over_the_film's_valence_edge_eV": 1.23, "share_on_the_guest": 0.36}, "lowest_empty_level": {"over_the_film's_valence_edge_eV": 1.87, "share_on_the_guest": 0.36}, "atoms_within_3.6_Å_of_the_guest_xyz": "O -0.83 2.05 0.84; O -1.59 -1.38 -1.07; O 0.65 -0.63 2.22; O 2.43 -0.43 -0.08; O 0.75 -0.54 -2.46; O 1.22 2.01 -1.25; Zr 2.64 -0.33 2.01; Zr -1.38 -0.75 -2.96; O -3.19 -0.18 1.10; O 1.04 -2.96 -1.43; Zr -0.07 3.43 -0.54; O 2.60 1.85 1.41; Zr -2.41 1.57 2.01; Zr 2.53 -1.59 -1.85"}, "cell 3": {"from_its_crystal_eV": 1.16, "charge_correction_in_that_eV": 0.05, "film's_bonds_changed": {"broken": {"Zr–O": 18}, "made": {"Zr–O": 19}}, "neighbours_Å": "O 2.22, O 2.27, O 2.46, O 2.51, O 2.51, O 2.52, Zr 2.94", "guest's_Bader_charge_e": 1.14, "cell's_moment_μB": 1.0, "guest's_Hirshfeld_moment_μB": 0.33, "highest_filled_level": {"over_the_film's_valence_edge_eV": 1.37, "share_on_the_guest": 0.32}, "lowest_empty_level": {"over_the_film's_valence_edge_eV": 2.0, "share_on_the_guest": 0.33}, "atoms_within_3.6_Å_of_the_guest_xyz": "O 1.04 -0.04 1.96; O 1.77 -1.16 -0.81; O -1.80 0.55 1.59; O -0.17 0.08 -2.50; O -0.53 -2.17 1.14; O 0.45 2.37 -0.73; Zr -1.33 1.80 -1.91; Zr 0.81 -2.04 -2.36; O -2.95 0.54 -1.42; Zr -0.23 1.19 3.11; Zr -2.31 -1.42 2.03"}}}, "+3": {"mean_from_its_crystal_eV": {"r²SCAN": 1.52, "r²SCAN+rVV10": 1.21, "PBEsol": 1.44}, "mean_from_the_free_atom_eV": {"r²SCAN": -0.56, "r²SCAN+rVV10": -1.14, "PBEsol": -0.95, "HSE06": -0.69, "DD-PBE0": -0.63}, "r²SCAN_lowest_sites": {"cell 1": {"from_its_crystal_eV": 2.37, "charge_correction_in_that_eV": 0.65, "film's_bonds_changed": "none", "neighbours_Å": "O 2.08, O 2.13, O 2.23, O 2.31, O 2.33, O 2.62", "guest's_Bader_charge_e": 1.58, "cell's_moment_μB": 0, "lowest_empty_level": {"over_the_film's_valence_edge_eV": 2.59, "share_on_the_guest": 0.32}, "atoms_within_3.6_Å_of_the_guest_xyz": "O -0.76 1.77 -0.79; O 1.34 -1.39 0.90; O -1.51 -1.65 -0.01; O -0.29 -0.30 -2.28; O -1.53 0.60 1.66; O 2.02 1.05 1.29; O 2.28 1.42 -1.27; Zr 3.06 -0.35 0.00; Zr 0.00 -3.26 0.30; O 0.68 -2.82 -1.64; Zr -2.02 2.58 0.70; Zr -2.35 0.44 -2.37; Zr -2.44 -1.33 1.93; O 2.65 -1.03 -1.85; Zr 0.86 3.12 -1.22; O -3.23 1.19 -0.56; Zr 1.95 -0.35 2.91; Zr 1.67 0.46 -3.09"}, "cell 2": {"from_its_crystal_eV": 1.16, "charge_correction_in_that_eV": 0.62, "film's_bonds_changed": {"made": {"Zr–O": 1}}, "neighbours_Å": "O 2.19, O 2.19, O 2.24, O 2.29, O 2.36, O 2.50", "guest's_Bader_charge_e": 1.63, "cell's_moment_μB": 0, "lowest_empty_level": {"over_the_film's_valence_edge_eV": 2.49, "share_on_the_guest": 0.33}, "atoms_within_3.6_Å_of_the_guest_xyz": "O -1.60 -1.26 -0.80; O -0.99 1.80 0.78; O 0.45 -0.65 2.10; O 2.24 -0.45 0.00; O 0.59 -0.54 -2.22; O 1.08 1.94 -1.14; Zr -1.51 -0.78 -2.81; Zr 2.50 -0.35 2.11; O 2.47 1.81 1.49; O 0.92 -3.01 -1.33; Zr 2.45 -1.66 -1.75; Zr -0.22 3.40 -0.46; O -3.37 -0.22 1.21; Zr 3.19 1.54 -0.65"}, "cell 3": {"from_its_crystal_eV": 1.03, "charge_correction_in_that_eV": 0.19, "film's_bonds_changed": {"broken": {"Zr–O": 18}, "made": {"Zr–O": 19}}, "neighbours_Å": "O 2.11, O 2.19, O 2.19, O 2.35, O 2.35, O 2.46", "guest's_Bader_charge_e": 1.61, "cell's_moment_μB": 0, "lowest_empty_level": {"over_the_film's_valence_edge_eV": 2.82, "share_on_the_guest": 0.3}, "atoms_within_3.6_Å_of_the_guest_xyz": "O 0.90 -0.07 1.91; O 1.61 -1.22 -0.83; O -0.43 -0.04 -2.15; O 0.23 2.25 -0.65; O -1.80 0.50 1.42; O -0.69 -2.13 1.02; Zr -1.57 1.77 -1.87; Zr 0.61 -2.14 -2.35; Zr -0.39 1.16 3.07; Zr -2.46 -1.44 1.98; O -3.16 0.51 -1.38"}}}}, "doubts": ["Some of these results are doubtful; see the notes after them."], "notes_on_the_results": {"doubts": ["At charge 0 in cell 2, in r²SCAN, r²SCAN+rVV10, PBEsol, HSE06 and DD-PBE0, an electron lies in the film, away from the guest."]}, "run_times": ["the guest's starting places, by geometry alone, 3 runs: 5 s each on 4 vCPUs (AMD EPYC 9755).", "relaxations with a learned potential, and not DFT, 24 runs (109 atoms): 3 to 18 s each on one shared H100.", "relaxations at each charge, in r²SCAN at the searches' cutoff, in our DFT code, 3 runs (109 atoms): 61 to 70 s each on one H100.", "relaxations at each charge, in r²SCAN at the searches' cutoff, in our DFT code, 12 runs (109 atoms): 155 to 814 s each on 4 vCPUs (AMD EPYC 9755).", "single points in r²SCAN, then r²SCAN+rVV10, then PBEsol, with the search for lower states, in our DFT code, 15 runs (108 to 109 atoms): 92 to 665 s each on 8 vCPUs (AMD EPYC, AMD EPYC 9755).", "single points in HSE06, then DD-PBE0, with the search for lower states, in our DFT code, 3 runs (108 atoms): 14 to 18 s each on one H200.", "relaxations of the film with the guest taken out, in r²SCAN at the searches' cutoff, in our DFT code, 5 runs (108 atoms): 199 to 745 s each on 4 vCPUs (AMD EPYC 9755).", "single points in r²SCAN, with the search for lower states, in our DFT code, 4 runs (108 atoms): 156 to 209 s each on 8 vCPUs (AMD EPYC 9755).", "single points in HSE06, then DD-PBE0, with the search for lower states, in our DFT code, 12 runs (109 atoms): 16 to 60 s each on one H100.", "the free atom in r²SCAN, in our DFT code (1 atoms): 1,729 s on 8 vCPUs (Intel Xeon).", "the free atom in r²SCAN+rVV10, in our DFT code (1 atoms): 663 s on 8 vCPUs (AMD EPYC).", "the free atom in PBEsol, in our DFT code (1 atoms): 1,357 s on 8 vCPUs (Intel Xeon).", "the free atom in HSE06, in our DFT code (1 atoms): 475 s on 8 vCPUs (Intel Xeon).", "the free atom in DD-PBE0, in our DFT code (1 atoms): 342 s on 8 vCPUs (AMD EPYC 9755).", "the guest's own crystal, relaxed in r²SCAN, in our DFT code (2 atoms): 27 s on 8 vCPUs (AMD EPYC).", "the guest's own crystal, relaxed in r²SCAN+rVV10, in our DFT code (2 atoms): 35 s on 8 vCPUs (Intel Xeon).", "the guest's own crystal, relaxed in PBEsol, in our DFT code (2 atoms): 21 s on 8 vCPUs (Intel Xeon)."]}